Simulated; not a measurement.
{"formula": "Ho5Ir2", "space_group": "C2/c", "property": "Bader charges", "method": {"name": "r²SCAN, with Bader's analysis of the density", "program": "our DFT code", "known_error": "In our tests on ten compounds of lanthanides with 4f in the core, our DFT code's charge on the lanthanide was 0.03 to 0.08 e higher than VASP's, and no other element's differed by more."}, "notes": ["Sites are numbered by element in the order of the structure's list, and are given only where an element's atoms differ by 0.05 e or more.", "A Bader charge is not an oxidation state: in a salt it's usually smaller, and in an alloy it also counts how the atoms share the space.", "Our own script averages the atoms' charges, and gives any maximum of the density on a bond between two like atoms of a non-metal or metalloid to those atoms.", "Electrons between the atoms, as in an electride, count as an atom's unless the density has a maximum there.", "The values leave out spin–orbit coupling.", "The remaining notes are on the crystal's structure and ground state.", "Ho is calculated as trivalent, with its 4f electrons held in the core, so their moment and levels are left out. Its PAW file is pslibrary's, regenerated with an added f projector that was set by agreement with VASP.", "The ground state's values with spin–orbit coupling are our DFT code's without it, plus the changes that VASP finds in r²SCAN, since our DFT code can't add it with our PAW files that hold 4f electrons in the core."], "values": {"mean_charges_e": {"Ho": 1.14, "Ir": -2.86}, "charges_of_unlike_sites_e": {"Ho1": 1.3, "Ho2": 1.19, "Ho3": 1.02}, "mean_basin_volumes_Å3": {"Ho": 21.1, "Ir": 36.2}}, "structure": {"cell": {"a": 15.54, "b": 6.467, "c": 7.128, "beta": 96.81}, "sites": [["Ho", "4e", 0, 0.0693, 0.25], ["Ho", "8f", 0.0917, 0.3806, 0.9175], ["Ho", "8f", 0.22, 0.0648, 0.319], ["Ir", "8f", 0.1094, 0.2182, 0.5723]], "relaxed_in": "r²SCAN", "starting_structure": "a calculated one from the Materials Project"}, "ground_state": {"method": "r²SCAN", "program": "our DFT code", "energy_above_hull_meV_per_atom": 0, "magnetic_order_without_4f_moments": "none"}, "run_times": {"this_property": ["Our DFT code, r²SCAN single point with Bader charges (14 atoms, 240 k-points): 26 s on 16 vCPUs (AMD EPYC)."]}}